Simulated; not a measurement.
{"formula": "Eu2ZnVO2S2", "space_group": "P3m1", "property": "Bader charges", "method": {"name": "r²SCAN, with Bader's analysis of the density", "program": "our DFT code", "known_error": "In our tests on over 100 crystals, our DFT code's and VASP's mean charges of an element differed by 0.01 e in the median, and by about 0.3 e at most, in perchlorates, where our DFT code's match a calculation with all the electrons."}, "notes": ["Sites are numbered by element in the order of the structure's list, and are given only where an element's atoms differ by 0.05 e or more.", "A Bader charge is not an oxidation state: in a salt it's usually smaller, and in an alloy it also counts how the atoms share the space.", "Our own script averages the atoms' charges, and gives any maximum of the density on a bond between two like atoms of a non-metal or metalloid to those atoms.", "Electrons between the atoms, as in an electride, count as an atom's unless the density has a maximum there.", "The remaining notes are on the crystal's structure and ground state.", "r²SCAN can make the volume of a compound of divalent Eu 5% too small.", "r²SCAN can give a metal moments that are too large, or that the real one lacks, and can choose the wrong order."], "caution": "The crystal's structure or ground state is in some doubt; see the notes after the results.", "structure": {"cell": {"a": 3.823, "c": 11.668}, "sites": [["Eu", "1a", 0, 0, 0], ["Eu", "1b", "1/3", "2/3", 0.5039], ["Zn", "1c", "2/3", "1/3", 0.2388], ["V", "1c", "2/3", "1/3", 0.7357], ["O", "1c", "2/3", "1/3", 0.0771], ["O", "1c", "2/3", "1/3", 0.571], ["S", "1a", 0, 0, 0.3164], ["S", "1b", "1/3", "2/3", 0.8272]], "relaxed_in": "r²SCAN", "starting_structure": "a calculated one from the Open Quantum Materials Database"}, "values": {"mean_charges_e": {"Eu": 1.58, "Zn": 1.03, "V": 1.26, "O": -1.4, "S": -1.32}, "charges_of_unlike_sites_e": {"Eu1": 1.6, "Eu2": 1.55, "S1": -1.18, "S2": -1.46}, "mean_basin_volumes_Å3": {"Eu": 18.6, "Zn": 12.7, "V": 13.8, "O": 15.8, "S": 26.3}}, "ground_state": {"method": "r²SCAN", "program": "our DFT code", "energy_above_hull_meV_per_atom": 222, "magnetic_order": "antiferromagnetic", "kind_of_order_is_decided_in_this_method": false}, "notes_on_the_results": {"notes": ["The remaining notes are on the crystal's structure and ground state.", "The magnetic order is undecided, since the lowest states are too close to rank with confidence.", "The V ions lie on a symmetry axis and, by a rough count from the net moment, may have their d level partly filled, and no run started from a Jahn–Teller distortion that alternates from ion to ion. So r²SCAN could have missed a gap that needs such a distortion, or an order of the orbitals or charges.", "r²SCAN puts europium's filled 4f states too high, which often closes a gap. In that functional the crystal's electrons nearly fill whole bands, so the real one may well be a semiconductor."]}, "run_times": {"this_property": ["Our DFT code, r²SCAN single point with Bader charges (16 atoms, 441 k-points, spin-polarised): 79 s on 16 vCPUs (Intel Xeon)."]}}